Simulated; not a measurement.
{"formula": "PtAs2", "space_group": "Pnnm", "property": "relaxed structure and formation energy", "method": {"name": "r²SCAN", "program": "dft", "known_error": "On compounds other than oxides and halides in our tests, it missed measured formation enthalpies by 0.06 eV per atom and volumes by 1.6% on average. Its competing phases and elements may have used any of our builds. Put on one zero, their energies agreed within 0.13 meV per atom in nine of ten, but about one magnetic run in fifty ended in another state."}, "notes": ["A learned potential took the relaxation's first steps, and DFT finished it. No distortion of lower symmetry was looked for, except any that an order of spins or orbitals brings, so the crystal may be unstable against one.", "The values with spin–orbit coupling rest on a further run, with no atom moved. All the others leave it out.", "The hull is built from a list of measured and predicted phases of these elements, in the same method. Most of those were relaxed by a learned potential and then loosely by DFT, which in a few left the potential's cell as it was.", "In our tests the cohesive energies of 22 transition metals missed by 0.4 eV per atom on average, and a compound carries its elements' errors in proportion.", "The states at the Fermi level are averaged over about 0.1 eV.", "The formation energy is relative to fcc Pt and black As (not its usual form)."], "structure": {"cell": {"a": 4.833, "b": 6.022, "c": 3.855}, "sites": [["Pt", "2a", 0, 0, 0], ["As", "4g", 0.2024, 0.3794, 0]], "relaxed_in": "r²SCAN", "before_relaxation": {"source": "a calculated one from the Alexandria database", "space_group": "Pnnm", "cell": {"a": 4.871, "b": 6.078, "c": 3.899}, "sites": [["Pt", "2a", 0, 0, 0], ["As", "4g", 0.2037, 0.3788, 0]]}}, "values": {"formation_energy_eV_per_atom": -0.556, "energy_above_hull_meV_per_atom": 36, "cohesive_energy_eV_per_atom": 4.36, "band_gap_eV": 0.0, "states_at_fermi_level_per_eV_per_atom": 0.09, "unenhanced_sommerfeld_coefficient_mJ_per_K2_per_mol_of_atoms": 0.21, "density_g_per_cm3": 10.21, "volume_Å3_per_atom": 18.7, "magnetic_order": "none", "formation_energy_with_spin_orbit_eV_per_atom": -0.552, "band_gap_with_spin_orbit_eV": 0.0, "states_at_fermi_level_with_spin_orbit_per_eV_per_atom": 0.09, "dimensions_of_bonding": 3, "is_polar": false, "nearest_neighbours_Å": {"As–As": 2.44, "Pt–As": 2.49}, "neighbours": {"Pt": "6 As (2 at 2.49 and 4 at 2.51 Å) [PtAs₆ octahedron, angles 80 to 100°]", "As": "1 As at 2.44 Å and 3 Pt (1 at 2.49 and 2 at 2.51 Å)"}, "shortest_distances_of_other_pairs_Å": {"Pt–Pt": 3.85}, "lowest_mixture_of_other_formulas": [{"formula": "PtAs", "space_group": "P-3m1", "share_of_atoms": 0.667, "formation_energy_eV_per_atom": -0.396, "structure_is_from": "Alexandria"}, {"formula": "As", "share_of_atoms": 0.333}], "energy_above_that_mixture_meV_per_atom": -292}, "measured": ["Measured on PtAs2 (Pa-3): band gap 0.8 eV (polycrystal, thermal gap, approximate, sintered sample, from 700-1000 K data, resistivity vs temperature).", "Measured on PtAs2 (Pa-3): band gap 0.5 eV (polycrystal, thermal gap, approximate, sintered sample, resistivity vs temperature).", "Measured on PtAs2 (sperrylite, Pa-3): density 10.6 g/cm³ (printed as specific gravity).", "Measured on PtAs2 (pyrite, Pa-3): density 10.778 g/cm³ (298 K, X-ray diffraction).", "Measured on PtAs2 (pyrite, Pa-3): density 10.58 g/cm³.", "Measured on PtAs2 (Pa-3): formation enthalpy -176 kJ/mol (give or take 0.051, at 298 K, from decomposition pressures by torsion effusion).", "Measured on PtAs2 (Pa-3): formation enthalpy -175.7 kJ/mol (powder, 298 K, torsion effusion decomposition pressures).", "Measured on PtAs2 (Pa-3): formation enthalpy -176 kJ/mol, or -0.607 eV per atom (give or take 0.051, at 298 K, from decomposition pressures by torsion effusion).", "Measured on As2Pt (Pa-3): volume 17.70 Å³/atom (diffraction)."], "notes_on_the_results": {"notes": ["Through its 6 As, Pt shares edges with 2 Pt, and corners with 8 Pt (Pt–As–Pt 119°).", "The crystal lies 36 meV per atom above another structure of this formula, a measured one (COD 9012408) in space group Pa-3. That structure has a formation energy of −0.592 eV per atom and 18.1 Å³ per atom, and is listed with 12 atoms in its primitive cell. On its own mesh of k-points, that structure's gap is 0.4 eV in r²SCAN (a full calculation, which looks between those k-points, may find it up to 1 eV narrower, or closed).", "The relaxed crystal is itself among the listed phases, one built by analogy with a form of NiAs₂.", "No lower state came from starting with parallel spins.", "Its electrons could fill whole bands, but these overlap the next by at least 0.88 eV."]}, "run_times": {"relaxation_and_ground_state": ["The learned potential PET-MAD, first guess at the structure, which DFT may not use (6 atoms): 9 s on 4 vCPUs (AMD EPYC).", "r²SCAN single point, 5 runs (6 atoms): from 9 s (72 k-points, spin-polarised) to 26 s (756 k-points) on 4 vCPUs (Intel Xeon), summing to 78 s.", "r²SCAN relaxation (6 atoms, 336 k-points, 6 steps): 26 s on 4 vCPUs (Intel Xeon).", "r²SCAN relaxation (6 atoms, 756 k-points, 5 steps): 18 s on 16 vCPUs (Intel Xeon).", "r²SCAN single point with band energies (6 atoms, 400 k-points, bands at 320 k-points): 4 s on 16 vCPUs (AMD EPYC).", "r²SCAN single point with density of states (6 atoms, 192 k-points, 1,536-point k-mesh for the density of states): 29 s on 4 vCPUs (Intel Xeon).", "r²SCAN+SOC single point with density of states (6 atoms, 192 k-points, 1,536-point k-mesh for the density of states): 30 s on 16 vCPUs (Intel Xeon).", "Together these used 23 vCPU-minutes."]}}